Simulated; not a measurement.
{"formula": "NbVPt4", "space_group": "Pmmm", "property": "orbital make-up of the electronic states", "method": {"name": "r²SCAN, with Löwdin's projections of the states", "program": "our DFT code", "known_error": "In our tests on 61 crystals, our DFT code and VASP agreed within 0.05 eV on a centre and 1 point on a share nine times in ten, but another choice of orbitals often changes a share by 10 to 60% of itself, and typically moves a centre by 0.1 eV, or by 0.3 for an early metal's d and 0.7 for a metal's p."}, "notes": ["Our DFT code projects the states on free atoms' orbitals, made orthogonal by Löwdin's method, and our own script averages over energy, so counts and shares are approximate.", "A shell's centre is the mean energy of the middle 80% of its filled states, over all its element's atoms, and its marks are the means around their 10% and 90% points. Its count includes its share of the bonds, so a formally empty shell has one too.", "Energies are from the Fermi level, and states are counted down to −12 eV, or −17 for Nb 4d and V 3d. A shell may have gaps between its marks, so its centre is a mean and needn't be a level. Weight in a distant band can pull a mark far out, and the centre too.", "Densities of states are of both spins, and are converged to about 5%, except beside narrow peaks and in dips. Those at the Fermi level are averaged over about 0.1 eV, so beside a steep edge they take in its tail.", "The rest of the states lies in shells that aren't named, such as most elements' outer s, or in no orbital, as between the atoms. Most metals' empty p shells aren't projected on, so their neighbours' counts and shares take in part of that weight.", "These states are calculated without spin–orbit coupling, which would split Pt 5d.", "The remaining notes are on the crystal's structure and ground state.", "r²SCAN can give a metal moments that are too large, or that the real one lacks, and can choose the wrong order."], "structure": {"cell": {"a": 2.77, "b": 3.912, "c": 8.43}, "sites": [["Nb", "1a", 0, 0, 0], ["V", "1h", 0.5, 0.5, 0.5], ["Pt", "2q", 0, 0, 0.3402], ["Pt", "2t", 0.5, 0.5, 0.1682]], "relaxed_in": "r²SCAN", "starting_structure": "a calculated one from the Open Quantum Materials Database"}, "values": {"filled_shells": {"Nb 4d": {"electrons_per_atom": 4.1, "centre_eV": -3.05, "lower_mark_eV": -6.3, "upper_mark_eV": -0.5}, "V 3d": {"electrons_per_atom": 3.8, "centre_eV": -1.91, "lower_mark_eV": -5.2, "upper_mark_eV": -0.3}, "Pt 5d": {"electrons_per_atom": 8.9, "centre_eV": -3.75, "lower_mark_eV": -6.0, "upper_mark_eV": -1.3}}, "states_at_the_fermi_level_per_eV_per_atom": 0.49, "mean_states_per_eV_per_atom_in_ranges_from_the_fermi_level": {"−1.5 to 0 eV": 0.98, "−0.3 to 0 eV": 0.62, "0 to 0.3 eV": 0.48, "0 to 1.5 eV": 0.68}, "shares_at_the_fermi_level_percent": {"Pt 5d": 33, "V 3d": 29, "Nb 4d": 23, "the rest": 14}, "states_at_the_fermi_level_per_eV_per_atom_of_its_element": {"Nb 4d": 0.68, "V 3d": 0.85, "Pt 5d": 0.24}}, "ground_state": {"method": "r²SCAN", "program": "our DFT code", "energy_above_hull_meV_per_atom": 27, "magnetic_order": "antiferromagnetic"}, "notes_on_the_results": {"notes": ["Within 1.5 eV of the Fermi level the density of states, per eV and atom and averaged over about 0.1 eV, is highest (1.47) at −1.40 eV. Within 1.5 eV of the Fermi level it is lowest (0.47) at +0.05 eV."]}, "run_times": {"this_property": ["Our DFT code, r²SCAN single point with density of states (12 atoms, 320 k-points, 1,800-point k-mesh for the density of states, spin-polarised): 56 s on 16 vCPUs (AMD EPYC)."]}}